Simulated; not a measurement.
{"material": "amorphous SiO₂/largely crystalline HfO₂ with an oxide layer of 50% Tb and 50% Tm", "family": "dipole layers between amorphous silica and largely crystalline hafnia", "design": {"dopant": "Tb", "codopant": "Tm", "share": 50}, "added_cations_1e14_per_cm2": {"Tb": 3.63, "Tm": 3.63}, "method": "Learned potentials made this structure. NEP89 quenched the two films, and PET-MAD relaxed them, and then, with every mass set to 25 u, melted the middle of the stack at 5000 K, held it at 3200 K for 4.5 ps, cooled it to 1400 K in 9 ps and then to 100 K, and relaxed it. r²SCAN in our DFT code at 500 eV (PAW, Γ point, dipole correction) then relaxed it for up to 12 steps, towards 0.12 eV/Å. Atoms tagged 0 stayed where the potentials put them, and those tagged 2 moved as one body. The undoped stacks' and crystalline oxides' values were calculated beforehand in our DFT code, with the same PAW files. A threshold shift is the vacuum step of a blank, which is the same stack with a layer of HfO₂, less this stack's. The learned potential is poor for open 4f shells, so it melted Y in place of Tb, and only the DFT relaxation tells the two apart. There Tb is trivalent, with its 4f electrons held in the core, so their levels are left out of the gap. The learned potential is poor for open 4f shells, so it melted Lu in place of Tm, and only the DFT relaxation tells the two apart. There Tm is trivalent, with its 4f electrons held in the core, so their levels are left out of the gap.", "check_against_measurements": "This method missed its check: for six elements, differences between mean shifts were 0.32 V off, where 0.25 was allowed and predicting no change gives 0.44. That supports a large change's direction, and not its size. The other quantities are unchecked. No measured shift was compared for Tb. No measured shift was compared for Tm.", "limits": "There is no silicon channel, gate metal or fixed charge, and the layer was put at the interface by hand. The potentials have no explicit long-range electrostatics. PET-MAD's energies favour large dipoles more than r²SCAN's do, so it probably exaggerates differences between layers. The slab's free faces can set its gap. The melt's height is fixed by an assumed volume for each oxide, which the added thickness mostly repeats.", "note": "This is one small glass. Its step scatters from glass to glass by 0.6 to 1.2 V, depending on the layer, so only the mean of many is a prediction. A state's shares are as our DFT code divides it among the atoms, and another division would give other shares.", "caution": "Some of these results are doubtful; see the notes after them.", "zero_of_the_shifts": "The blank only adds HfO₂ to HfO₂, which should shift nothing, yet its vacuum step lies 0.26 ± 0.05 V from that of the stack with no layer, for an unknown cause. So the zero of these shifts is unsure by about that much, and those from the blank were mostly more negative than the measured ones.", "threshold_shift_of_all_cells_V": {"mean": -0.295, "standard_error": 0.077, "cells": 128, "mean_from_the_stack_with_no_layer": -0.03}, "r2SCAN": {"vacuum_step_hafnia_less_silica_eV": -2.246, "slab_gap_eV": 3.106, "highest_filled_state_shares": {"O": 0.92, "Si": 0.03, "Hf": 0.0, "Tm": 0.04, "Tb": 0.01}, "lowest_empty_state_shares": {"O": 0.39, "Si": 0.0, "Hf": 0.61, "Tm": 0.0, "Tb": 0.0}, "threshold_shift_V": 1.28, "largest_force_left_eV_per_angstrom": 0.09, "dopants": {"Tb": {"effective_coordination_number": 5.02, "oxygen_bond_angstrom": 2.234, "share_of_its_oxygens_on_Si": 0.2, "share_of_its_oxygens_on_Hf": 0.75}, "Tm": {"effective_coordination_number": 5.01, "oxygen_bond_angstrom": 2.188, "share_of_its_oxygens_on_Si": 0.47, "share_of_its_oxygens_on_Hf": 0.53}}, "Si_O_Si_bridges": 43, "oxygens_on_one_Si": 10, "O_O_bonds": 0}, "HSE06_on_that_structure": {"vacuum_step_hafnia_less_silica_eV": -2.415, "slab_gap_eV": 4.117}, "structure_from_the_learned_potentials": {"cell_angstrom": [10.5, 10.5, 29.0], "elements": "O Si Si Si O O O Si O O O O O O O Si O O Si Si O O Si O O Si O O Si O Si O Si O Si O O O Si O O O O O Si Si O O O Si O O O O Si O O Si O O O O O Si O Si O Si Si Si O O O O Hf O O O Hf Hf O Hf O Hf Hf O O Hf O O O O Hf O O O O Hf Hf O O O Hf O O Hf O O O O Hf O Hf Hf O O Hf Hf Hf O O O O O O O O O Hf O O Hf Hf Hf Hf O O O O Hf O O O O O Tm Tb Tm O O O O O Tb Tm Tb O O O Tm O O O Tb", "tags": "00010101100101010011101101110001011110000001000010010101011110101100010112121211111222221212111212222222112122211212121121221211112122121122211111111111111111111111", "positions_angstrom": [[7.743, 0.365, 5.618], [9.655, 6.299, 8.237], [7.18, 1.645, 6.493], [8.738, 5.976, 11.14], [1.966, 5.513, 5.82], [3.04, 4.039, 9.841], [10.245, 7.582, 7.452], [2.157, 9.325, 10.394], [1.279, 2.25, 11.098], [6.762, 8.245, 5.424], [7.498, 1.3, 8.071], [0.835, 10.19, 10.734], [8.402, 5.485, 7.586], [10.132, 2.649, 13.046], [0.429, 5.288, 8.159], [9.006, 10.312, 13.85], [3.124, 0.401, 6.845], [3.268, 7.054, 7.583], [2.285, 7.072, 12.171], [4.032, 4.972, 10.753], [7.4, 5.1, 10.749], [9.973, 4.476, 5.867], [6.821, 3.817, 11.563], [4.244, 5.569, 14.923], [5.882, 6.712, 7.411], [9.367, 4.054, 13.049], [7.1, 2.329, 10.999], [7.333, 10.307, 10.176], [1.796, 0.036, 7.715], [5.55, 1.588, 6.294], [4.544, 6.226, 8.169], [1.898, 7.769, 10.775], [3.195, 3.532, 8.261], [9.28, 6.664, 9.772], [1.207, 2.326, 12.738], [8.959, 0.953, 14.989], [9.827, 4.835, 14.392], [1.057, 1.199, 8.609], [6.973, 10.341, 8.62], [4.412, 6.795, 5.284], [4.245, 4.676, 7.787], [9.366, 8.758, 5.433], [4.045, 2.17, 8.37], [5.205, 4.099, 11.528], [7.913, 9.271, 6.013], [8.308, 4.665, 6.189], [7.144, 5.593, 5.386], [2.264, 9.379, 8.76], [2.153, 3.48, 13.444], [2.872, 6.86, 6.005], [5.365, 10.351, 8.262], [4.638, 6.173, 9.791], [7.734, 9.245, 7.662], [3.429, 9.86, 11.294], [6.051, 6.814, 5.799], [9.431, 1.429, 10.203], [7.751, 3.126, 6.163], [8.084, 1.015, 11.005], [1.763, 1.015, 13.434], [3.071, 8.097, 13.161], [8.478, 6.932, 12.425], [1.903, 3.441, 7.249], [9.77, 4.825, 11.678], [0.908, 4.65, 6.726], [3.214, 5.741, 11.93], [4.128, 9.267, 12.686], [0.64, 10.018, 6.744], [0.274, 8.526, 6.252], [4.538, 0.976, 7.412], [0.52, 1.176, 10.159], [1.712, 7.989, 5.615], [8.391, 0.509, 12.478], [3.319, 0.787, 16.322], [1.993, 5.672, 21.894], [7.136, 0.213, 18.401], [9.966, 2.177, 21.688], [5.534, 5.468, 17.916], [1.994, 9.173, 21.897], [4.537, 2.169, 19.619], [4.332, 5.812, 19.565], [3.119, 7.55, 19.701], [9.78, 5.493, 19.631], [6.379, 0.358, 16.458], [3.46, 9.171, 23.295], [6.124, 0.428, 22.193], [7.24, 2.18, 21.895], [4.712, 5.678, 21.71], [6.124, 7.426, 22.193], [0.64, 0.396, 19.971], [4.755, 0.425, 23.667], [0.156, 7.355, 19.928], [7.57, 3.928, 23.711], [4.802, 4.274, 16.197], [5.819, 3.967, 20.118], [8.61, 3.773, 19.842], [7.237, 9.178, 21.898], [2.806, 3.691, 16.334], [3.46, 2.171, 23.295], [8.717, 2.176, 23.275], [10.009, 7.427, 23.642], [7.568, 0.429, 23.71], [9.965, 5.676, 21.688], [3.459, 5.672, 23.292], [4.712, 9.177, 21.712], [2.884, 5.779, 18.018], [9.864, 9.267, 19.551], [2.312, 7.421, 23.711], [8.652, 0.451, 19.815], [2.312, 3.922, 23.71], [4.755, 7.423, 23.668], [0.88, 0.422, 22.176], [3.293, 3.754, 19.501], [1.74, 7.426, 17.585], [0.88, 3.921, 22.173], [0.672, 2.267, 17.974], [2.311, 0.421, 23.716], [7.072, 3.926, 18.479], [8.717, 5.675, 23.275], [9.779, 2.104, 19.52], [0.648, 3.947, 20.027], [10.01, 3.923, 23.643], [5.559, 9.242, 18.087], [10.007, 0.426, 23.643], [4.755, 3.925, 23.669], [5.698, 7.376, 20.0], [4.713, 2.178, 21.712], [5.917, 0.522, 20.022], [5.262, 2.816, 14.947], [4.335, 9.086, 19.643], [8.209, 5.796, 18.374], [1.994, 2.17, 21.897], [1.824, 3.984, 18.136], [0.879, 7.423, 22.173], [8.716, 9.176, 23.275], [4.705, 9.727, 16.113], [7.239, 5.677, 21.896], [0.514, 9.072, 17.91], [7.283, 4.166, 16.395], [7.57, 7.426, 23.71], [6.124, 3.927, 22.194], [9.965, 9.176, 21.688], [0.28, 5.313, 17.857], [8.193, 8.96, 18.392], [5.472, 2.639, 17.931], [1.079, 6.535, 13.074], [9.163, 5.265, 16.321], [7.294, 2.088, 15.539], [2.188, 5.304, 14.527], [8.114, 2.082, 17.962], [4.321, 10.263, 14.015], [10.386, 9.493, 13.696], [7.685, 3.836, 13.025], [8.298, 6.962, 15.705], [6.669, 7.538, 13.803], [3.38, 1.758, 14.481], [1.828, 0.331, 17.78], [5.605, 8.015, 15.689], [3.109, 8.826, 17.249], [3.414, 0.471, 19.316], [9.924, 7.559, 14.105], [7.988, 9.084, 14.197], [1.072, 6.827, 15.828], [5.521, 8.57, 12.389], [6.852, 7.418, 17.433]]}, "structure_after_r2SCAN": {"cell_angstrom": [10.5, 10.5, 29.0], "elements": "O Si Si Si O O O Si O O O O O O O Si O O Si Si O O Si O O Si O O Si O Si O Si O Si O O O Si O O O O O Si Si O O O Si O O O O Si O O Si O O O O O Si O Si O Si Si Si O O O O Hf O O O Hf Hf O Hf O Hf Hf O O Hf O O O O Hf O O O O Hf Hf O O O Hf O O Hf O O O O Hf O Hf Hf O O Hf Hf Hf O O O O O O O O O Hf O O Hf Hf Hf Hf O O O O Hf O O O O O Tm Tb Tm O O O O O Tb Tm Tb O O O Tm O O O Tb", "tags": "00010101100101010011101101110001011110000001000010010101011110101100010112121211111222221212111212222222112122211212121121221211112122121122211111111111111111111111", "positions_angstrom": [[7.743, 0.365, 5.618], [9.655, 6.299, 8.237], [7.18, 1.645, 6.493], [8.646, 5.909, 11.07], [1.966, 5.513, 5.82], [2.968, 4.027, 9.818], [10.245, 7.582, 7.452], [2.005, 9.29, 10.361], [1.101, 2.251, 10.962], [6.762, 8.245, 5.424], [7.498, 1.3, 8.071], [0.644, 10.123, 10.632], [8.402, 5.485, 7.586], [9.829, 2.495, 12.868], [0.429, 5.288, 8.159], [8.788, 10.229, 13.905], [3.124, 0.401, 6.845], [3.268, 7.054, 7.583], [2.137, 7.02, 12.151], [3.924, 4.978, 10.726], [7.344, 5.001, 10.621], [9.973, 4.476, 5.867], [6.7, 3.78, 11.487], [3.566, 5.346, 15.014], [5.882, 6.712, 7.411], [9.178, 3.945, 12.946], [6.997, 2.25, 11.052], [7.256, 10.247, 10.18], [1.796, 0.036, 7.715], [5.55, 1.588, 6.294], [4.544, 6.226, 8.169], [1.764, 7.735, 10.756], [3.195, 3.532, 8.261], [9.248, 6.653, 9.765], [0.916, 2.204, 12.568], [8.534, 0.926, 14.954], [9.697, 4.653, 14.314], [1.057, 1.199, 8.609], [6.973, 10.341, 8.62], [4.412, 6.795, 5.284], [4.245, 4.676, 7.787], [9.366, 8.758, 5.433], [4.045, 2.17, 8.37], [5.111, 4.121, 11.493], [7.913, 9.271, 6.013], [8.308, 4.665, 6.189], [7.144, 5.593, 5.386], [2.264, 9.379, 8.76], [1.809, 3.31, 13.354], [2.872, 6.86, 6.005], [5.365, 10.351, 8.262], [4.576, 6.182, 9.8], [7.734, 9.245, 7.662], [3.232, 9.884, 11.259], [6.051, 6.814, 5.799], [9.293, 1.382, 10.143], [7.751, 3.126, 6.163], [8.0, 0.942, 11.01], [1.393, 0.827, 13.176], [2.982, 8.036, 13.088], [8.324, 6.846, 12.354], [1.903, 3.441, 7.249], [9.666, 4.76, 11.634], [0.908, 4.65, 6.726], [3.041, 5.686, 11.888], [3.96, 9.261, 12.589], [0.64, 10.018, 6.744], [0.274, 8.526, 6.252], [4.538, 0.976, 7.412], [0.378, 1.124, 10.071], [1.712, 7.989, 5.615], [8.341, 0.317, 12.431], [2.729, 0.299, 16.191], [1.268, 5.226, 21.681], [6.499, -0.232, 18.242], [9.241, 1.731, 21.474], [4.946, 5.077, 17.771], [1.269, 8.727, 21.684], [3.886, 1.718, 19.396], [3.684, 5.348, 19.382], [2.426, 7.049, 19.568], [9.149, 5.053, 19.419], [5.79, -0.037, 16.31], [2.735, 8.726, 23.081], [5.399, -0.017, 21.979], [6.514, 1.734, 21.682], [3.987, 5.232, 21.497], [5.399, 6.98, 21.98], [-0.041, -0.029, 19.774], [4.03, -0.02, 23.454], [-0.422, 6.912, 19.693], [6.845, 3.483, 23.498], [4.156, 3.948, 16.11], [5.147, 3.541, 19.917], [7.958, 3.369, 19.669], [6.512, 8.732, 21.684], [2.22, 3.169, 16.205], [2.735, 1.725, 23.081], [7.992, 1.731, 23.062], [9.284, 6.981, 23.429], [6.843, -0.016, 23.497], [9.24, 5.23, 21.474], [2.734, 5.226, 23.079], [3.986, 8.731, 21.498], [2.283, 5.298, 17.821], [9.204, 8.84, 19.351], [1.587, 6.975, 23.498], [7.995, 0.01, 19.637], [1.587, 3.476, 23.497], [4.03, 6.977, 23.454], [0.155, -0.024, 21.962], [2.622, 3.279, 19.319], [1.107, 7.006, 17.634], [0.155, 3.476, 21.959], [-0.002, 1.843, 17.782], [1.586, -0.025, 23.502], [6.448, 3.53, 18.308], [7.992, 5.23, 23.062], [9.099, 1.678, 19.308], [-0.02, 3.5, 19.824], [9.285, 3.478, 23.43], [4.971, 8.807, 17.891], [9.282, -0.02, 23.43], [4.03, 3.479, 23.455], [5.0, 6.947, 19.797], [3.988, 1.733, 21.498], [5.251, 0.094, 19.819], [4.688, 2.61, 14.77], [3.63, 8.621, 19.365], [7.61, 5.398, 18.18], [1.269, 1.724, 21.683], [1.186, 3.524, 17.939], [0.154, 6.977, 21.959], [7.99, 8.73, 23.062], [4.145, 9.333, 15.952], [6.514, 5.231, 21.682], [-0.133, 8.661, 17.742], [6.71, 3.811, 16.247], [6.845, 6.98, 23.496], [5.399, 3.482, 21.98], [9.24, 8.73, 21.474], [-0.322, 4.894, 17.656], [7.57, 8.522, 18.191], [4.841, 2.249, 17.724], [0.878, 6.57, 13.04], [8.582, 4.89, 16.103], [6.642, 1.735, 15.423], [1.569, 5.093, 14.457], [7.455, 1.669, 17.826], [4.051, 10.192, 13.956], [10.195, 9.447, 14.045], [7.506, 3.877, 12.969], [7.793, 6.635, 15.5], [6.446, 7.453, 13.583], [2.841, 1.51, 14.471], [1.157, -0.084, 17.579], [5.14, 7.714, 15.401], [2.551, 8.386, 17.319], [2.746, 0.049, 19.143], [9.652, 7.469, 14.162], [7.779, 8.959, 14.173], [0.52, 6.612, 15.802], [5.391, 8.679, 12.248], [6.249, 6.994, 17.192]]}, "notes_on_the_results": {"known_limit": "Where our DFT code holds a lanthanide's 4f shell in the core, it uses pslibrary's PAW files with an added f projector. That projector was set by agreement with VASP, so a repeat in VASP isn't wholly independent. "}, "run_times": ["melt and quench of 2 cells with the learned potential PET-MAD, 64 runs (164 atoms): 1,967 to 5,433 s each on 4 vCPUs (AMD EPYC, Intel Xeon).", "r²SCAN relaxation in our DFT code, 128 runs (164 atoms): 155 to 978 s each on 16 vCPUs (AMD EPYC, Intel Xeon).", "HSE06 single point in our DFT code, 4 runs (164 atoms): 608 to 1,750 s each on 16 vCPUs (AMD EPYC, Intel Xeon)."]}